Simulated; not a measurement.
{"formula": "EuNi2Si2", "space_group": "I4/mmm", "property": "magnetic ordering temperature, exchange couplings and magnons", "method": {"name": "r²SCAN+U (U = 5.4 eV on Eu) linear response, with a classical Monte Carlo", "program": "The DFT code and UppASD 6.0.2"}, "notes": ["The spins are turned slightly, with all the electrons free to relax, and the energy is mapped on E = −Σ J e·e over pairs of unit vectors, so a positive J favours parallel spins.", "The Curie–Weiss temperature is much rougher than an ordering temperature, and can have the wrong sign where couplings compete.", "A coupling's neighbours are the number of such pairs that an atom of its first site has, on average.", "The remaining notes are on the crystal's structure and ground state.", "r²SCAN puts Eu's filled 4f levels too high, which narrows the gap of a compound of divalent Eu or closes it, and its volume can be 5% too small. It also binds trivalent Eu too weakly, by about 0.6 eV for each Eu atom beyond its usual error, in our test against measurement.", "r²SCAN can choose the wrong magnetic order in a metal."], "caution": "Some of these results are doubtful; see the notes after them.", "structure": {"cell": {"a": 4.004, "c": 9.702}, "sites": [["Eu", "2a", 0, 0, 0], ["Ni", "4d", 0, 0.5, 0.25], ["Si", "4e", 0, 0, 0.3677]], "relaxed_in": "r²SCAN", "starting_structure": "a calculated one from the Materials Project"}, "values": {"neel_temperature_K": 65, "mean_field_temperature_K": 87, "curie_weiss_temperature_K": 16, "model_keeps_the_order": true, "magnon_bandwidth_meV": 8.8, "fastest_magnon_speed_km_per_s": 2.7, "mean_spins_with_what_they_induce_μB": {"Eu": 7.43}, "chief_couplings": [{"pair": "Eu–Eu", "distance_Å": 4.0, "neighbours": 4, "spins": "opposed", "J_meV": -1.62}, {"pair": "Eu–Eu", "distance_Å": 5.62, "neighbours": 8, "spins": "half opposed", "J_meV": -0.1}, {"pair": "Eu–Eu", "distance_Å": 5.66, "neighbours": 4, "spins": "parallel", "J_meV": 2.74}, {"pair": "Eu–Eu", "distance_Å": 7.98, "neighbours": 16, "spins": "half opposed", "J_meV": -0.21}, {"pair": "Eu–Eu", "distance_Å": 8.01, "neighbours": 4, "spins": "parallel", "J_meV": 0.64}, {"pair": "Eu–Eu", "distance_Å": 8.95, "neighbours": 8, "spins": "opposed", "J_meV": -0.4}, {"pair": "Eu–Eu", "distance_Å": 16.99, "neighbours": 2, "spins": "parallel", "J_meV": 0.29}, {"pair": "Eu–Eu", "distance_Å": 16.99, "neighbours": 2, "spins": "parallel", "J_meV": 0.15}]}, "ground_state": {"method": "r²SCAN", "program": "dft", "energy_above_hull_meV_per_atom": 0, "magnetic_order": "antiferromagnetic"}, "notes_on_the_results": {"notes": ["Europium's couplings are weak, so they can be sensitive to the PAW data, to the U, and to the orbitals on which that acts, which here are orthogonalised pseudo-atomic ones.", "In this calculation it is a metal.", "All of one atom's couplings add up to: Eu +22.2 meV. In such a sum each counts as positive where it favours this order. The model fades them out between 12 and 24 Å, and each sum is of the faded ones, though the chief couplings are given whole. In the model, parallel spins lie 9.1 meV per spin above this order, with the structure held.", "In the model this order is stable against every small turn, so no spiral, canting or other order lies lower. But the DFT code, with all the couplings that its k-mesh gives and none faded out, warned that the order is unstable. So it is doubtful that the order holds, though the model keeps it.", "Couplings that oppose this order cancel 37% of those that favour it. The Monte Carlo's figure is sensitive to errors in that share.", "The magnons are from linear spin-wave theory without anisotropy. The long waves' speed in the slowest direction couldn't be settled. The higher magnons would be broadened by the electrons' spin flips.", "The response is on a k-mesh of 675 points, with a smearing of 0.1 eV.", "A metal's distant couplings converge slowly. In our test on 142 metals of up to 16 atoms, by the force theorem, a k-mesh 1.5 times as fine, with the couplings faded out by 36 Å, changed the mean-field temperature by a median 1%. It changed those stiffnesses and magnon speeds that we would give as values by a median 3%, and one in ten by over 14%, and it reversed the order's stability against small turns in 9 of the metals."]}, "run_times": {"this_property": ["r²SCAN+U single point (10 atoms, 90 k-points, spin-polarised, light settings): 12 s on 4 vCPUs (AMD EPYC).", "r²SCAN+U single point with exchange couplings (10 atoms, 675 k-points, spin-polarised): 28 min on 16 vCPUs (Intel Xeon).", "UppASD, classical Heisenberg Monte Carlo temperature scan with the model's ground state and spin waves (2 spins and 752 couplings per cell, supercells of some thousands of spins): 5.4 min on 2 vCPUs (AMD EPYC).", "Together these used 7.6 vCPU-hours."]}}